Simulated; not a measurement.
{"formula": "CuRhO2", "space_group": "R-3m", "property": "point defect", "of": {"defect": "Co on Rh's site"}, "method": {"name": "HSE06 supercell at one k-point, with the atoms held where r²SCAN left them after a search in PBEsol, and corrected for its size", "program": "VASP 6.6.1, with our DFT code for the band gap and the permittivities, and pydefect 0.10.1 for the correction", "known_error": "Twelve levels of V to Ni in five semiconductors, none an oxide or halide, lay 0.2 eV too near the valence band on average and up to 0.75."}, "notes": ["Charges from +2 to −2 were calculated, in a supercell of 72 atoms whose images lie 9.6 Å apart. There, at one mean-value k-point, away from Γ, VASP relaxed 22 defect structures with PBEsol, and then, with r²SCAN, the best at each charge that the defect held. A relaxation stops, often at its first step in the second functional, once it is predicted to gain under 4 meV more in the first or 8 meV in the second, and that gain is counted. One that runs out of steps may have up to 50 meV left. The size correction (after Kumagai and Oba) uses a static permittivity of 9.2 to 12.3 by axis.", "Where Co has a partly filled d or f shell, its levels are less sure, since its structures and spins come from semilocal functionals, and a hybrid too can misplace such a shell.", "An electron that might trap itself beside it wasn't sought. Only the nearest neighbours are listed, so longer bonds may be left out.", "The remaining notes are on the crystal's structure and ground state.", "r²SCAN puts Cu's and Ag's filled d levels too high, so such a compound's gap is typically 0.8 to 1.5 eV too narrow, and can close."], "caution": "Some of these results are doubtful; see the notes after them.", "values": {"host_band_gap_eV": 2.25, "stable_charges": [0, -1], "transition_levels": [{"charges": "0/-1", "above_valence_band_eV": 0.84, "below_conduction_band_eV": 1.41}]}, "structure": {"cell": {"a": 3.085, "c": 17.024}, "sites": [["Cu", "3a", 0, 0, 0], ["Rh", "3b", 0, 0, 0.5], ["O", "6c", 0, 0, 0.1072]], "relaxed_in": "r²SCAN", "starting_structure": "a measured one from the Crystallography Open Database"}, "ground_state": {"method": "r²SCAN", "program": "our DFT code", "energy_above_hull_meV_per_atom": 0, "magnetic_order": "none"}, "notes_on_the_results": {"notes": ["VASP then ran HSE06 on two of the defect's structures and on the perfect cell, with the atoms held. Those are the states that were stable in r²SCAN or might become so, with any other spin that lay lowest in PBEsol but that neither of the two could hold, and the hybrid hasn't tested any other charge. The valence-band top is the perfect cell's highest level, moved by r²SCAN's step from its k-point to the true top, and the gap of 2.3 eV is HSE06's by our DFT code.", "As the Fermi level rises through the gap, the defect's charge goes from 0 to −1. (0/−1) lies 0.84 eV above the valence-band top and 1.41 eV below the conduction-band bottom. No positive state was found to be stable in the gap.", "Counting from the valence-band top, the study from r²SCAN's energies, in the same gap, has (0/−1) at 1.47 eV.", "At a charge of 0, it has 6 O at 1.95 Å, where Rh had 6 O at 2.05 Å. At a charge of −1, with three unpaired electrons and 91% of the atoms' spin on one Co, it has 6 O at 2.06 Å, where Rh had 6 O at 2.05 Å.", "At a charge of −1, HSE06 leaves a force of 0.8 eV/Å, net of any in the perfect cell, on an atom, so that state might gain up to some tenths of an eV by relaxing."]}, "run_times": {"this_property": ["Our DFT code, r²SCAN single point (4 atoms, 256 k-points): 4 s on 4 vCPUs (AMD EPYC).", "Our DFT code, HSE06 single point with band energies (4 atoms, 432 k-points, bands at 4 k-points): 44 s on 16 vCPUs (AMD EPYC).", "Our DFT code, r²SCAN single point with band energies (4 atoms, 400 k-points, bands at 4 k-points): 6 s on 4 vCPUs (AMD EPYC).", "Our DFT code, r²SCAN DFPT Γ-point phonons, permittivity and Born charges with their ground state (4 atoms, 500 k-points, further k-points of its own for the field's response): 29 s on 4 vCPUs (Intel Xeon Platinum 8488C).", "pydefect, finite-size charge corrections, 21 runs: 2 to 3 s each on 4 vCPUs (AMD EPYC), summing to 48 s.", "Its runs, timed or not, include those on the perfect crystal, and the semilocal search for the defect's structures."]}}